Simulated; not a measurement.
{"formula": "K3Rh(C2O4)2Cl2·4H2O", "space_group": "C2/m", "property": "refractive index and optical absorption", "method": {"name": "r²SCAN by independent particles, moved to HSE06's gap, without excitons, local fields, phonons or spin–orbit coupling", "program": "dft", "known_error": "In our tests on 54 crystals with direct gaps over 1.2 eV, it missed the refractive index measured below the gap by 3% on average, while Abbe numbers were about a quarter too high, and absorption near the edge was often only half the measured."}, "notes": ["If this gap lies between the filled and the empty d levels of Rh, excitations within that shell can absorb light far below it.", "The onsets share the error of HSE06's gap. In our tests on 13 compounds of Ru, Rh or Os without moments, to which it gave under 2.3 eV, HSE06's gap was always wider than the measured one, by 0.35 eV on average.", "Coordinates of k are in the reciprocal axes of the conventional cell.", "The remaining notes are on the crystal's structure and ground state.", "In our tests on compounds of Rh, Ir, Pd, Pt or Au with oxygen or a halogen, the gap in r²SCAN was typically 30 to 50% narrower than HSE06's, which may itself be too wide."], "caution": "Some of these results are doubtful; see the notes after them.", "structure": {"cell": {"a": 11.627, "b": 11.736, "c": 6.251, "beta": 116.91}, "sites": [["K", "2a", 0, 0, 0], ["K", "4h", 0, 0.2673, 0.5], ["Rh", "2b", 0, 0.5, 0], ["H", "8j", 0.131, 0.2454, 0.0864], ["H", "8j", 0.2127, 0.1586, 0.0316], ["C", "8j", 0.2307, 0.434, 0.392], ["O", "8j", 0.1281, 0.1934, 0.9629], ["O", "8j", 0.1234, 0.387, 0.2414], ["O", "8j", 0.1735, 0.1182, 0.4692], ["Cl", "4i", 0.364, 0, 0.1868]], "relaxed_in": "r²SCAN", "starting_structure": "a calculated one from the Materials Project"}, "values": {"refractive_index_at_long_wavelengths": 1.64, "electronic_permittivity": 2.69, "refractive_index_at_589_nm": 1.67, "refractive_index_at_589_nm_by_polarisation": {"along b": 1.59, "at 16° from c": 1.6, "at 43° from a": 1.8}, "birefringence_at_long_wavelengths": 0.189, "birefringence_at_589_nm": 0.213, "abbe_number": 32, "onset_of_direct_absorption_at_1_per_μm_eV": 4.81, "onset_above_band_gap_eV": 0.89, "onset_of_direct_absorption_at_10_per_μm_eV": 4.87, "direct_absorption_at_589_nm_per_μm": 0, "efficiency_of_an_ideal_solar_cell_0.5_μm_thick_by_direct_absorption_percent": 0.0}, "ground_state": {"method": "r²SCAN", "program": "dft", "energy_above_hull_meV_per_atom": 53, "magnetic_order": "none"}, "notes_on_the_results": {"notes": ["Every transition is moved up by 1.46 eV, which makes the least direct gap 3.93 eV, as in HSE06. That is also its band gap, to within 0.02 eV.", "The transition across r²SCAN's least direct gap, at the zone-boundary point k = (0, 0, 0.5), is forbidden or nearly so: its Kane energy 2|p|²/m is under 0.01 eV. The first transition at that point whose mean Kane energy is 1 eV or more lies 1.92 eV higher.", "Direct absorption that is under 1 per μm, but can still matter in a thick piece, begins at the least direct gap of 3.93 eV.", "Some polarisation reaches 1 per μm at 4.03 eV, but from 4.21 to 4.80 eV none does, and only at 4.92 eV do they all. The first polarisation lies at 45° from a and the last along b, 90° apart. In between, the strongest absorption falls back to 0.00 per μm, at 4.50 eV.", "Up to 11 eV, the mean ε₂, smoothed, has 6 peaks, of which the lowest in energy and the most prominent are 1.2 at 5.0 eV, 4.9 at 5.9 eV, 3.3 at 7.0 eV and 2.2 at 10.0 eV.", "A weaker band lies below the main absorption, and the onset at 1 per μm may be either's."]}, "run_times": {"this_property": ["HSE06 single point with band energies (30 atoms, 24 k-points, bands at 4 k-points): 32 s on 16 vCPUs (AMD EPYC).", "r²SCAN single point with independent-particle optics (30 atoms, 45 k-points, 90 empty bands): 9.7 min on 4 vCPUs (AMD EPYC).", "r²SCAN single point with independent-particle optics (30 atoms, 45 k-points, 1 k-point for the optics, 47 empty bands): 13 s on 16 vCPUs (AMD EPYC).", "Together these used 51 vCPU-minutes."]}}